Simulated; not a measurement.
{"formula": "CaBeO2", "space_group": "P3_121", "property": "Bader charges", "method": {"name": "r²SCAN, with Bader's analysis of the density", "program": "our DFT code", "known_error": "In our tests on over 100 crystals, our DFT code's and VASP's mean charges of an element differed by 0.01 e in the median, and by about 0.3 e at most, in perchlorates, where our DFT code's match a calculation with all the electrons."}, "notes": ["A Bader charge is not an oxidation state: in a salt it's usually smaller, and in an alloy it also counts how the atoms share the space.", "Our own script averages the atoms' charges, and gives any maximum of the density on a bond between two like atoms of a non-metal or metalloid to those atoms.", "The remaining notes are on the crystal's structure and ground state.", "The gap in r²SCAN is typically 20 to 30% too narrow, by our tests."], "structure": {"cell": {"a": 5.043, "c": 5.709}, "sites": [["Ca", "3a", 0.3486, 0, "1/3"], ["Be", "3b", 0.4397, 0, "5/6"], ["O", "6c", 0.1476, 0.7231, 0.9618]], "relaxed_in": "r²SCAN", "starting_structure": "a calculated one, made by putting other elements into a structure from the Materials Project or the Crystallography Open Database and relaxing it with the learned potential PET-OMat"}, "values": {"mean_charges_e": {"Ca": 1.56, "Be": 1.75, "O": -1.66}, "mean_basin_volumes_Å3": {"Ca": 11.4, "Be": 1.4, "O": 14.6}}, "ground_state": {"method": "r²SCAN", "program": "our DFT code", "energy_above_hull_meV_per_atom": 33, "magnetic_order": "none"}, "run_times": {"this_property": ["Our DFT code, r²SCAN single point with Bader charges (12 atoms, 448 k-points): 25 s on 4 vCPUs (Intel Xeon)."]}}